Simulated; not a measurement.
{"material": "amorphous Hf₅₃Zr₄₇ oxide", "nominal_atomic_percent": {"Hf": 17.67, "O": 66.67, "Zr": 15.67}, "how_its_cells_were_made": "The learned potential PET-MAD-S 1.6 cooled 6 melts of about 102 atoms (starting temperature 4100 to 4500 K) at 91 to 280 K/ps, with its pressure corrected to DFT's, to 45% of their starting temperature, and then to 300 K in a few ps. VASP, in r²SCAN+rVV10 without spin, then relaxed each glass's atoms and volume at 0 K. Springs kept the hot anions from pairing. So fast a quench leaves more disorder than a real glass has, and the composition may really crystallise or unmix.", "cell": "Number 3 of 6. One cell's values scatter about the glass's.", "atoms_in_the_cell": {"Hf": 18, "O": 68, "Zr": 16}, "structure": {"method": "A learned potential's quench, last relaxed in r²SCAN+rVV10 by our DFT code.", "cubic_cell_side_angstrom": 10.775, "positions_angstrom": {"Hf": [[1.37, 7.31, 4.49], [1.17, 3.59, 2.94], [2.08, 10.11, 6.43], [4.94, 2.88, 2.84], [10.11, 5.88, 1.4], [6.9, 6.19, 2.53], [2.26, 0.1, 3.5], [3.46, 7.52, 7.68], [2.37, 5.71, 10.28], [8.69, 7.72, 5.28], [7.79, 6.98, 9.84], [4.53, 8.22, 4.16], [9.46, 10.5, 8.06], [6.67, 1.8, 8.45], [8.8, 4.41, 8.19], [7.52, 10.15, 10.55], [2.04, 10.62, 9.54], [8.33, 2.7, 2.44]], "O": [[0.12, 3.01, 4.69], [3.03, 6.95, 1.0], [4.03, 1.03, 2.64], [0.82, 1.18, 10.49], [3.37, 9.68, 0.29], [7.68, 1.12, 1.28], [1.51, 1.74, 2.61], [4.92, 8.19, 6.35], [5.63, 1.12, 6.7], [0.85, 9.43, 4.7], [5.2, 3.56, 4.87], [3.59, 10.11, 5.1], [9.93, 4.36, 2.72], [0.49, 7.19, 2.6], [6.54, 1.69, 3.37], [7.44, 10.61, 7.98], [8.69, 9.66, 1.35], [3.24, 9.55, 8.12], [10.03, 2.77, 8.56], [8.29, 3.34, 4.42], [1.58, 3.96, 9.19], [2.04, 8.03, 6.33], [8.94, 8.73, 9.42], [5.13, 2.71, 0.85], [3.21, 3.85, 3.25], [4.06, 7.06, 9.52], [6.73, 4.19, 2.27], [0.52, 6.88, 0.03], [1.73, 6.69, 8.56], [6.01, 0.64, 9.96], [10.43, 6.84, 5.44], [3.82, 4.39, 10.07], [2.54, 3.45, 6.59], [6.87, 5.58, 8.63], [8.81, 9.18, 3.91], [7.29, 8.08, 6.72], [3.4, 1.35, 9.94], [5.94, 9.9, 1.32], [9.49, 9.28, 6.39], [1.17, 4.54, 1.02], [5.38, 7.56, 2.37], [5.17, 3.1, 8.51], [9.4, 6.43, 8.57], [9.5, 4.74, 10.47], [9.95, 2.41, 1.24], [0.75, 9.3, 10.49], [6.43, 8.45, 9.95], [4.28, 5.7, 6.87], [9.29, 0.88, 3.18], [1.94, 1.19, 7.82], [6.11, 6.55, 4.52], [8.61, 6.34, 3.59], [6.13, 9.47, 4.28], [3.33, 6.6, 4.51], [6.09, 6.09, 0.39], [0.84, 10.14, 2.17], [7.7, 0.39, 5.25], [9.96, 1.03, 6.63], [7.46, 3.2, 9.69], [9.14, 0.47, 9.94], [2.85, 8.78, 3.05], [8.37, 6.82, 1.03], [8.12, 5.6, 6.16], [1.3, 5.17, 4.45], [1.37, 0.89, 5.22], [7.67, 3.0, 7.09], [10.31, 4.36, 6.77], [0.61, 9.69, 8.1]], "Zr": [[0.07, 3.15, 10.33], [6.84, 2.31, 5.38], [10.17, 0.38, 1.09], [0.57, 2.58, 6.62], [4.81, 7.99, 0.45], [5.83, 4.24, 10.29], [3.4, 4.67, 5.22], [6.25, 9.98, 6.29], [0.07, 7.79, 9.01], [1.59, 8.38, 1.35], [4.63, 0.65, 0.66], [7.45, 10.46, 2.93], [9.75, 4.83, 4.87], [9.96, 10.68, 4.89], [6.26, 6.33, 6.55], [3.18, 2.88, 8.58]]}}, "density": {"method": "The volume that VASP's r²SCAN+rVV10 gave after the learned potential's quench.", "known_error": "It was 4% from the measured density (root mean square) in 45 oxide glasses and dense films.", "g_per_cm3": 7.65}, "thermal_conductivity": {"method": "Calculated by the harmonic theory of Allen and Feldman, in r²SCAN+rVV10 without spin, by our plane-wave PAW DFT code. That relaxed the cell's atoms again at its volume, to 0.003 eV/Å, and found its force constants by perturbation theory, at 500 eV and Γ. They were interpolated to 4×4×4 wavevectors, with the long-ranged forces of the Born charges. A mode's diffusivity sums its couplings to the others by the heat flux, and we gave that sum's delta function a Gaussian's standard deviation of 1.1 meV, which is four spacings of the lower half of the modes. The modes have Bose–Einstein statistics, and the structure is frozen at every temperature. Anharmonicity, the long free paths of sound waves, any electrons' heat and a film's interfaces are left out.", "known_error": "It usually reads low, and it failed its check on films. For about 55 bulk oxide glasses at room temperature, it gave a median 0.8 of the measured value, and 0.65 to 1.1 for eight in ten. About a quarter of those were measured as diffusivities, which we multiplied by our own heat capacities. For 19 oxide and nitride films the median was 0.8 too, but that range was 0.5 to 1.6, and it predicted the changes between one laboratory's films no better than assuming none. In–Zn and In–Ga–Zn oxides read 0.45 to 0.75, and no oxide of Hf or Zr could be checked. Other temperatures are nearly unchecked, and the cold values can be much lower still, as Si₃N₄'s was at 100 K.", "at_300_k_w_per_m_k": 0.88, "along_x_y_and_z_at_300_k_w_per_m_k": [0.884, 0.886, 0.871], "by_temperature_w_per_m_k": {"100 K": 0.416, "150 K": 0.591, "200 K": 0.722, "250 K": 0.815, "300 K": 0.88, "400 K": 0.961, "500 K": 1.01, "600 K": 1.03}}, "dielectric_response": {"method": "Perturbation theory in r²SCAN+rVV10 by our DFT code, on a shifted 2×2×2 mesh, with the ions' part from the harmonic modes at Γ. One soft mode can dominate that part in a cell.", "known_error": "These weren't themselves checked against measurements. In 356 oxide cells both constants were a median 2% above those of a method in VASP, whose static constant erred by about 25% against measured oxides. That one was 1.6 to 1.8 times too high for five of nine films with much La or Zr, and only 0.4 to 0.6 of the four highest measured constants, those of Nb₂O₅, SrTa₂O₆, LaLuO₃ and a bismuth borate.", "electronic_dielectric_constant": 4.59, "static_dielectric_constant": 22.5, "mean_born_charges_e": {"Hf": 5.03, "O": -2.54, "Zr": 5.13}}, "notes_on_the_results": {"remarks": ["1 of the 6 melts showed Bragg peaks at first, and ended amorphous only when cooled again, faster."]}, "run_times": ["r²SCAN+rVV10 relaxation, perturbation theory with a field and Allen–Feldman sums in our DFT code (102 atoms): 713 s on 16 vCPUs (AMD EPYC)."]}